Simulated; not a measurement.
{"material": "amorphous SiO₂/largely crystalline HfO₂ with an oxide layer of 50% Ce and 50% Ga", "family": "dipole layers between amorphous silica and largely crystalline hafnia", "design": {"dopant": "Ce", "codopant": "Ga", "share": 50}, "added_cations_1e14_per_cm2": {"Ce": 3.63, "Ga": 3.63}, "method": "Learned potentials made this structure. NEP89 quenched the two films, and PET-MAD relaxed them, and then, with every mass set to 25 u, melted the middle of the stack at 5000 K, held it at 3200 K for 4.5 ps, cooled it to 1400 K in 9 ps and then to 100 K, and relaxed it. r²SCAN at 500 eV (PAW, Γ point, dipole correction) then relaxed it for up to 12 steps, towards 0.12 eV/Å. Atoms tagged 0 stayed where the potentials put them, and those tagged 2 moved as one body. The undoped stacks' and crystalline oxides' values were calculated beforehand in the DFT code, with the same PAW files. A threshold shift is the vacuum step of a blank, which is the same stack with a layer of HfO₂, less this stack's.", "check_against_measurements": "This method missed its check: for six elements, differences between mean shifts were 0.32 V off, where 0.25 was allowed and predicting no change gives 0.44. That supports a large change's direction, and not its size. The other quantities are unchecked. No measured shift was compared for Ce. No measured shift was compared for Ga.", "limits": "There is no silicon channel, gate metal or fixed charge, and the layer was put at the interface by hand. The potentials have no explicit long-range electrostatics. PET-MAD's energies favour large dipoles more than r²SCAN's do, so it probably exaggerates differences between layers. The slab's free faces can set its gap. The melt's height is fixed by an assumed volume for each oxide, which the added thickness mostly repeats.", "note": "This is one small glass. Its step scatters from glass to glass by 0.6 to 1.2 V, depending on the layer, so only the mean of many is a prediction. A state's shares are as the DFT code divides it among the atoms, and another division would give other shares.", "zero_of_the_shifts": "The blank only adds HfO₂ to HfO₂, which should shift nothing, yet its vacuum step lies 0.26 ± 0.05 V from that of the stack with no layer, for an unknown cause. So the zero of these shifts is unsure by about that much, and those from the blank were mostly more negative than the measured ones. This layer's mean shift is negative from the blank and positive from the stack with no layer, so the calculation doesn't show which way it moves a threshold.", "threshold_shift_of_all_cells_V": {"mean": -0.253, "standard_error": 0.059, "cells": 126, "mean_from_the_stack_with_no_layer": 0.024}, "r2SCAN": {"vacuum_step_hafnia_less_silica_eV": -0.767, "slab_gap_eV": 0.812, "highest_filled_state_shares": {"Si": 0.0, "O": 0.96, "Hf": 0.04, "Ce": 0.0, "Ga": 0.0}, "lowest_empty_state_shares": {"Si": 0.0, "O": 0.05, "Hf": 0.0, "Ce": 0.95, "Ga": 0.0}, "threshold_shift_V": -1.165, "largest_force_left_eV_per_angstrom": 1.394, "dopants": {"Ce": {"effective_coordination_number": 4.46, "oxygen_bond_angstrom": 2.19, "share_of_its_oxygens_on_Si": 0.59, "share_of_its_oxygens_on_Hf": 0.53}, "Ga": {"effective_coordination_number": 4.17, "oxygen_bond_angstrom": 1.886, "share_of_its_oxygens_on_Si": 0.31, "share_of_its_oxygens_on_Hf": 0.81}}, "Si_O_Si_bridges": 39, "oxygens_on_one_Si": 18, "O_O_bonds": 0}, "structure_from_the_learned_potentials": {"cell_angstrom": [10.5, 10.5, 29.0], "elements": "Si O O O O Si Si O O O Si O Si O O Si Si O Si Si O O O O O O O Si O O Si O O O O O O O Si O Si Si O O Si O Si O O O O Si O O O O Si O O O Si O O Si O O Si O O Si Si Si O Hf Hf O O O O O O O O Hf O Hf O O O O O Hf O Hf O Hf O O O O O Hf Hf O O Hf Hf O O O O O Hf Hf O O O O Hf Hf O O O O Hf Hf O O O O Hf Hf O O Hf Hf O Hf Hf O O O Hf O O O O O Ce O O O Ga O Ce Ce O O O Ga Ce Ga O O Ga O", "tags": "0000010110110111001010101011001011000011011001010110110111100001101001002212221211111122212121211221211122121112221111221221121112222221122122111111111111111111111111", "positions_angstrom": [[2.89, 8.423, 5.754], [7.888, 6.806, 6.103], [8.286, 2.009, 7.081], [9.665, 8.575, 5.606], [4.387, 8.602, 5.179], [7.601, 1.579, 10.193], [6.776, 9.222, 8.636], [4.201, 3.705, 9.677], [1.853, 4.302, 10.838], [8.072, 8.752, 7.772], [10.109, 8.591, 12.348], [9.868, 4.916, 10.823], [1.938, 3.24, 6.821], [7.269, 0.208, 9.282], [5.967, 5.046, 16.323], [8.624, 4.787, 9.768], [1.843, 8.073, 8.295], [3.144, 2.26, 6.342], [0.466, 4.052, 11.661], [1.388, 6.0, 6.296], [7.28, 2.961, 13.856], [4.971, 0.527, 5.589], [1.035, 7.806, 12.255], [1.742, 9.541, 5.397], [0.06, 2.476, 11.811], [8.966, 5.626, 8.291], [7.208, 1.029, 15.671], [9.556, 4.362, 16.62], [0.643, 9.047, 7.754], [0.4, 2.81, 6.517], [2.618, 3.33, 9.836], [2.182, 4.626, 6.058], [7.154, 8.053, 12.015], [3.96, 6.803, 14.525], [7.006, 9.18, 5.344], [5.868, 2.868, 6.033], [1.496, 6.551, 7.828], [10.315, 5.756, 5.999], [2.276, 8.415, 11.437], [6.305, 8.002, 9.645], [8.16, 8.385, 6.178], [6.37, 9.216, 12.819], [5.488, 10.016, 11.733], [10.125, 0.452, 6.126], [8.85, 5.644, 6.667], [2.503, 1.801, 10.344], [0.329, 9.528, 6.216], [2.136, 8.14, 9.843], [4.987, 1.571, 8.093], [8.39, 3.083, 9.846], [5.459, 6.218, 11.928], [9.874, 1.693, 7.098], [9.866, 9.197, 10.854], [6.04, 2.106, 10.476], [2.157, 7.042, 5.319], [0.872, 4.492, 13.18], [6.562, 6.983, 10.955], [3.491, 4.898, 12.958], [7.472, 9.999, 13.748], [5.635, 9.435, 7.509], [4.702, 1.822, 6.5], [6.578, 3.609, 8.395], [3.113, 8.473, 7.371], [4.14, 6.4, 12.919], [10.359, 10.048, 13.147], [1.97, 3.516, 8.406], [2.336, 4.094, 13.815], [10.328, 1.296, 8.583], [8.047, 4.34, 6.203], [5.392, 2.78, 9.134], [7.188, 3.207, 6.925], [5.518, 9.542, 5.896], [3.556, 2.258, 21.993], [0.055, 0.787, 23.386], [6.687, 3.093, 15.771], [7.051, 2.257, 21.998], [5.3, 4.744, 23.763], [5.306, 7.186, 23.814], [4.0, 5.901, 18.624], [5.307, 9.994, 23.759], [2.328, 10.03, 11.573], [6.246, 0.591, 19.555], [9.885, 5.472, 15.518], [3.949, 7.879, 18.688], [5.456, 8.721, 14.105], [10.311, 0.082, 19.812], [0.052, 4.785, 21.806], [0.05, 7.508, 22.001], [0.06, 10.036, 21.802], [7.606, 9.825, 17.52], [1.808, 9.991, 23.757], [7.009, 6.607, 17.181], [3.552, 4.786, 21.808], [3.95, 4.726, 16.586], [0.053, 2.26, 22.0], [6.949, 2.385, 19.621], [9.902, 0.604, 15.508], [3.553, 7.506, 22.004], [8.801, 4.745, 23.762], [5.313, 3.471, 20.138], [7.058, 7.504, 21.995], [0.949, 8.23, 17.702], [1.649, 2.662, 18.356], [1.389, 1.148, 19.551], [1.807, 1.933, 23.81], [3.556, 0.787, 23.384], [3.447, 1.263, 15.349], [8.799, 7.189, 23.821], [5.28, 8.494, 20.07], [2.86, 8.021, 16.884], [2.427, 4.55, 15.378], [3.559, 10.031, 21.803], [7.054, 6.038, 23.39], [8.802, 3.375, 22.288], [4.633, 10.178, 16.077], [1.997, 3.725, 20.132], [7.122, 2.501, 17.677], [2.452, 9.948, 14.695], [7.052, 0.789, 23.389], [8.803, 8.624, 22.286], [10.384, 9.908, 17.93], [1.801, 4.741, 23.762], [8.807, 9.998, 23.754], [2.129, 8.441, 19.385], [6.529, 9.576, 15.707], [1.803, 8.622, 22.286], [8.9, 9.006, 20.21], [5.544, 8.007, 17.264], [8.913, 3.008, 15.954], [5.301, 1.938, 23.816], [5.302, 3.377, 22.288], [5.306, 8.623, 22.287], [1.797, 7.183, 23.816], [7.054, 10.034, 21.805], [0.048, 6.037, 23.392], [7.047, 9.291, 19.47], [7.833, 7.702, 15.767], [1.804, 3.375, 22.286], [3.55, 6.036, 23.393], [0.019, 6.705, 18.463], [8.801, 1.937, 23.815], [7.054, 4.782, 21.807], [8.722, 0.985, 17.123], [7.544, 7.065, 19.016], [9.267, 7.584, 13.256], [4.829, 1.091, 13.761], [0.153, 3.84, 17.704], [2.09, 1.591, 16.719], [0.314, 0.638, 10.588], [8.892, 1.259, 19.176], [8.383, 5.049, 17.563], [8.606, 3.634, 20.157], [0.616, 9.881, 14.844], [7.451, 5.727, 10.41], [8.675, 1.469, 13.658], [4.036, 1.063, 11.995], [8.407, 1.032, 11.457], [3.449, 3.546, 18.051], [3.508, 7.636, 12.072], [9.469, 7.15, 14.976], [9.241, 5.613, 19.666], [3.7, 8.559, 15.23], [4.669, 2.918, 15.822], [2.626, 2.478, 13.744], [3.702, 4.402, 19.823], [0.289, 8.262, 15.697]]}, "structure_after_r2SCAN": {"cell_angstrom": [10.5, 10.5, 29.0], "elements": "Si O O O O Si Si O O O Si O Si O O Si Si O Si Si O O O O O O O Si O O Si O O O O O O O Si O Si Si O O Si O Si O O O O Si O O O O Si O O O Si O O Si O O Si O O Si Si Si O Hf Hf O O O O O O O O Hf O Hf O O O O O Hf O Hf O Hf O O O O O Hf Hf O O Hf Hf O O O O O Hf Hf O O O O Hf Hf O O O O Hf Hf O O O O Hf Hf O O Hf Hf O Hf Hf O O O Hf O O O O O Ce O O O Ga O Ce Ce O O O Ga Ce Ga O O Ga O", "tags": "0000010110110111001010101011001011000011011001010110110111100001101001002212221211111122212121211221211122121112221111221221121112222221122122111111111111111111111111", "positions_angstrom": [[2.89, 8.423, 5.754], [7.888, 6.806, 6.103], [8.286, 2.009, 7.081], [9.665, 8.575, 5.606], [4.387, 8.602, 5.179], [7.693, 1.618, 10.11], [6.776, 9.222, 8.636], [4.273, 3.781, 9.625], [1.954, 4.5, 10.77], [8.072, 8.752, 7.772], [10.439, 8.904, 12.407], [9.947, 5.041, 10.8], [1.938, 3.24, 6.821], [7.299, 0.231, 9.243], [6.666, 5.828, 16.049], [8.687, 4.862, 9.772], [1.843, 8.073, 8.295], [3.144, 2.26, 6.342], [0.591, 4.252, 11.62], [1.388, 6.0, 6.296], [8.055, 3.66, 13.655], [4.971, 0.527, 5.589], [1.303, 8.017, 12.331], [1.742, 9.541, 5.397], [0.195, 2.675, 11.786], [8.966, 5.626, 8.291], [7.943, 1.787, 15.451], [10.24, 5.217, 16.648], [0.643, 9.047, 7.754], [0.4, 2.81, 6.517], [2.693, 3.458, 9.82], [2.182, 4.626, 6.058], [7.463, 8.233, 12.04], [4.381, 7.106, 14.462], [7.006, 9.18, 5.344], [5.868, 2.868, 6.033], [1.496, 6.551, 7.828], [10.315, 5.756, 5.999], [2.471, 8.528, 11.352], [6.346, 8.098, 9.73], [8.16, 8.385, 6.178], [6.798, 9.442, 12.905], [5.742, 10.148, 11.926], [10.125, 0.452, 6.126], [8.85, 5.644, 6.667], [2.583, 1.968, 10.412], [0.329, 9.528, 6.216], [2.198, 8.049, 9.832], [4.987, 1.571, 8.093], [8.445, 3.18, 9.81], [5.717, 6.412, 12.002], [9.874, 1.693, 7.098], [10.124, 9.328, 10.871], [6.123, 2.124, 10.437], [2.157, 7.042, 5.319], [1.003, 4.708, 13.128], [6.787, 7.152, 11.021], [3.586, 5.253, 12.808], [7.88, 10.397, 13.697], [5.635, 9.435, 7.509], [4.702, 1.822, 6.5], [6.578, 3.609, 8.395], [3.113, 8.473, 7.371], [4.364, 6.671, 12.851], [10.838, 10.449, 12.971], [1.97, 3.516, 8.406], [2.506, 4.387, 13.704], [10.328, 1.296, 8.583], [8.047, 4.34, 6.203], [5.415, 2.778, 9.124], [7.188, 3.207, 6.925], [5.518, 9.542, 5.896], [4.55, 3.38, 21.802], [1.049, 1.91, 23.195], [7.434, 3.915, 15.563], [8.045, 3.38, 21.807], [6.294, 5.867, 23.572], [6.3, 8.308, 23.623], [5.384, 7.132, 18.828], [6.301, 11.117, 23.568], [2.542, 10.136, 11.306], [7.124, 1.685, 19.479], [10.673, 6.293, 15.557], [4.813, 8.982, 18.68], [6.02, 9.02, 14.315], [11.263, 1.134, 19.585], [1.046, 5.908, 21.615], [1.044, 8.631, 21.81], [1.054, 11.159, 21.611], [8.397, 10.777, 17.406], [2.802, 11.114, 23.566], [7.443, 7.332, 17.333], [4.546, 5.908, 21.616], [4.588, 5.502, 15.823], [1.047, 3.382, 21.809], [7.891, 3.441, 19.408], [10.616, 1.407, 15.183], [4.547, 8.629, 21.812], [9.795, 5.867, 23.571], [6.29, 4.565, 19.906], [8.052, 8.627, 21.804], [1.742, 9.172, 17.596], [2.562, 3.806, 18.193], [2.251, 2.294, 19.38], [2.801, 3.056, 23.618], [4.55, 1.91, 23.193], [4.149, 2.03, 15.188], [9.793, 8.312, 23.63], [6.202, 9.672, 19.928], [3.616, 8.769, 16.791], [2.778, 4.872, 15.216], [4.553, 11.154, 21.612], [8.048, 7.161, 23.199], [9.796, 4.497, 22.097], [5.304, 10.983, 15.873], [3.066, 4.785, 19.934], [7.772, 3.325, 17.454], [3.135, 10.593, 14.405], [8.046, 1.912, 23.198], [9.797, 9.747, 22.095], [11.265, 10.934, 17.695], [2.795, 5.864, 23.571], [9.801, 11.12, 23.563], [2.912, 9.529, 19.265], [7.209, 10.28, 15.742], [2.797, 9.745, 22.095], [9.879, 10.012, 20.007], [6.28, 9.025, 17.202], [9.614, 3.885, 15.918], [6.295, 3.06, 23.625], [6.296, 4.499, 22.097], [6.3, 9.745, 22.096], [2.791, 8.306, 23.624], [8.048, 11.157, 21.614], [1.042, 7.16, 23.2], [7.974, 10.434, 19.4], [8.438, 8.417, 15.989], [2.798, 4.498, 22.095], [4.544, 7.159, 23.202], [0.798, 7.672, 18.33], [9.795, 3.06, 23.624], [8.048, 5.905, 21.616], [9.548, 1.88, 16.899], [8.282, 8.021, 18.994], [9.547, 8.145, 13.46], [5.308, 1.767, 13.409], [0.865, 4.674, 17.67], [3.151, 2.478, 16.789], [0.515, 0.764, 10.537], [9.75, 2.228, 18.936], [9.047, 5.954, 17.556], [9.551, 4.682, 19.982], [1.261, 10.592, 14.594], [7.584, 5.865, 10.432], [9.074, 1.93, 13.413], [4.234, 1.166, 12.002], [8.603, 1.127, 11.322], [4.176, 5.072, 17.675], [3.782, 7.913, 12.008], [10.033, 7.909, 15.168], [9.945, 6.752, 19.631], [4.347, 9.251, 15.168], [5.383, 3.697, 15.352], [2.879, 2.791, 13.631], [4.722, 5.552, 19.601], [0.951, 9.08, 15.619]]}, "run_times": ["melt and quench of 2 cells with the learned potential PET-MAD, 64 runs (166 atoms): 2,570 to 5,156 s each on 4 vCPUs (AMD EPYC, Intel Xeon).", "r²SCAN relaxation, 128 runs (166 atoms): 388 to 4,850 s each on 16 vCPUs (AMD EPYC, Intel Xeon).", "HSE06 single point, 4 runs (166 atoms): 879 to 1,239 s each on 16 vCPUs (AMD EPYC, Intel Xeon)."]}